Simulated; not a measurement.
{"formula": "BaNd2NiO5", "space_group": "Immm", "property": "effective masses", "method": {"name": "r²SCAN+U without spin–orbit coupling or phonons, as the bare bands' conductivity masses, averaged over each edge's carriers at 300 K", "program": "Our DFT code and BoltzTraP2 26.3.1", "known_error": "We have no test on magnets, whose masses depend strongly on the functional and the U."}, "notes": ["A carrier's mass is the harmonic mean over directions.", "The distance to the next band is the least at one k-point, among the states within 0.1 eV of the edge.", "Real 4f levels, which are left out, can lie within the gap, and then take the place of a band edge.", "The moments are held in their order, which a real crystal may have lost at 300 K. Another order, even of nearly the same energy, can halve or double a heavy mass.", "These masses can depend strongly on the U, and with the same U two codes differed by a quarter in one of our tests. Real carriers in such a crystal may hop as small polarons, which are left out.", "The remaining notes are on the crystal's structure and ground state.", "Nd is calculated as trivalent, with its 4f electrons held in the core, so their moment and levels are left out. Its PAW file is pslibrary's, regenerated with an added f projector that was set by agreement with VASP.", "In our tests on oxides of divalent Mn or Ni, the gap in r²SCAN with a U was mostly too narrow, by up to 1.8 eV.", "r²SCAN+U can choose the wrong magnetic order, or give one to a crystal that really has none."], "values": {"electron_mass_mₑ": 0.91, "electron_masses_by_direction_mₑ": {"along c": 0.58, "along b": 0.89, "along a": 2.2}, "electron_density_of_states_mass_mₑ": 0.97, "effective_density_of_conduction_states_at_300_K_per_cm3": 2.4e+19, "distance_to_the_next_conduction_band_of_its_spin_eV": 0.88, "hole_mass_mₑ": 1.9, "hole_masses_by_direction_mₑ": {"along a": 0.82, "along c": 3.6, "along b": 15}, "hole_density_of_states_mass_mₑ": 5.1, "effective_density_of_valence_states_at_300_K_per_cm3": 2.9e+20, "distance_to_the_next_valence_band_of_its_spin_eV": 0.22}, "structure": {"cell": {"a": 3.838, "b": 5.943, "c": 11.74}, "sites": [["Ba", "2a", 0, 0, 0], ["Nd", "4j", 0.5, 0, 0.2975], ["Ni", "2c", 0.5, 0.5, 0], ["O", "2d", 0.5, 0, 0.5], ["O", "8l", 0, 0.2415, 0.3558]], "relaxed_in": "r²SCAN+U (U = 2.4 eV on Ni)", "starting_structure": "a measured one from the Crystallography Open Database"}, "ground_state": {"method": "r²SCAN+U", "program": "our DFT code", "energy_above_hull_meV_per_atom": 0, "magnetic_order_without_4f_moments": "antiferromagnetic"}, "notes_on_the_results": {"notes": ["The magnetic cell is twice as large as the crystal's primitive cell. That folds the bands, so the next band can be the same one, brought from another wavevector."]}, "run_times": {"this_property": ["Our DFT code, r²SCAN+U single point with band energies, 6 runs (18 atoms, 160 k-points, spin-polarised): from 30 s (bands at 1 k-point) to 2.1 min (bands at 320 k-points) on 16 vCPUs (Intel Xeon), summing to 7.7 min.", "BoltzTraP2, band interpolation and Boltzmann transport (18 atoms, 10 bands, 592 irreducible k-points): 11 s on 4 vCPUs (AMD EPYC).", "Together these used 2.1 vCPU-hours."]}}